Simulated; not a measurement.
{"material": "amorphous Ti₀.₅Y₀.₅O₁.₂₇N₀.₃₂ on 4H-SiC", "family": "amorphous insulators on GaN and silicon carbide", "design": {"channel": "4H-SiC", "host": "Y", "guest": "Ti", "share": 0.5, "nitrogen": 0.2}, "what": "one periodic stack of amorphous Ti₀.₅Y₀.₅O₁.₂₇N₀.₃₂ and 4H-SiC(0001), with two interfaces", "formula": "Ti19Y19C120H24N15O56Si120", "method": "Quenched from the melt with the learned potential PET-MAD, and partly relaxed in r²SCAN with the channel's inner planes held. The barriers use this stack's line-up, HSE06 edges for the channel, and dielectric-dependent PBE0 edges for the vibrating glass. The channel is two mirrored halves, whose backs are capped with hydrogen and face each other across a gap.", "check_against_measurements": {"summary": "Barriers for holes were compared with 18 photoemission values from three groups, mostly of simple oxides on GaN. A change of insulator within one group's values was 0.63 eV off, against 1.03 eV for predicting no change, but among the metal oxides alone it was hardly better than predicting no change. Barriers for electrons failed the same check (1.6 eV off, no better than no change), and oxynitrides, the interface's own dipole and the other properties are unchecked.", "properties": {"barrier for holes": {"bar": "missed, with an error in a change of 0.63 eV, where 0.5 was allowed and predicting no change gives 1.03", "least_change_taken_as_resolved": "0.65 eV"}}, "failed": {"barrier for electrons": "an error in a change of 1.63 eV, against a bar of 0.50 and 1.60 for predicting no change"}}, "known_limit": "Against 12 measured cases on GaN and SiC, ten of this method's conduction edges were within about 0.8 eV, as often high as low. MgO's was about 3 eV too low, and that of an oxide of Al and Ti 1.5 eV too high. So a change in the barrier for electrons between insulators was no better than predicting none.", "caveats": ["By our own rule, a cell is partly crystallised if its cations' strongest Bragg peak is over half a perfect crystal's. Glassy ones have 0.15 to 0.4 of it, and some lie between.", "The hybrid's gaps of these glasses can miss those of real films by about 2 eV either way. Silica's is 9.9 eV against a measured 8.9 (Afanas'ev and Stesmans, 2000), and MgO's barriers on GaN are 2.3 eV for holes and 0.1 for electrons, against a measured 1.2 and 2.8 (Supardan and colleagues, 2019)."], "quench_ps": 13.8, "partly_crystallised": false, "strongest_bragg_peak_of_the_cations": 0.234, "barriers_ev": {"electrons": -0.056, "holes": 1.165}, "r2scan_gap_at_one_k_point_ev": 1.779, "largest_force_left_ev_angstrom": 0.36, "structure_from_learned_potential": {"lattice_angstrom": [[9.228, 5.328, 0.0], [-9.228, 5.328, 0.0], [0.0, 0.0, 45.006]], "sites_fractional": [["Si", 0.9996, 0.4979, 0.6099], ["Si", 0.1637, 0.8311, 0.6058], ["Si", 0.999, 0.9969, 0.6097], ["Si", 0.1685, 0.3338, 0.611], ["Si", 0.3304, 0.667, 0.6103], ["Si", 0.3329, 0.1649, 0.6071], ["Si", 0.5003, 0.5028, 0.6086], ["Si", 0.6652, 0.8325, 0.6094], ["Si", 0.504, 0.0003, 0.6097], ["Si", 0.6679, 0.337, 0.6086], ["Si", 0.8346, 0.6687, 0.6092], ["Si", 0.836, 0.1663, 0.6102], ["C", 0.1653, 0.6643, 0.5945], ["C", 0.3366, 0.9994, 0.5946], ["C", 0.1657, 0.1656, 0.5954], ["C", 0.3328, 0.5008, 0.5957], ["C", 0.4993, 0.833, 0.5956], ["C", 0.4995, 0.3342, 0.595], ["C", 0.6671, 0.6677, 0.5948], ["C", 0.8331, 0.9993, 0.5956], ["C", 0.6693, 0.1689, 0.596], ["C", 0.834, 0.5012, 0.5952], ["C", 0.9978, 0.8333, 0.5936], ["C", 0.0008, 0.3317, 0.5959], ["Si", 0.1664, 0.6656, 0.553], ["Si", 0.3344, 0.9999, 0.5527], ["Si", 0.166, 0.1665, 0.5533], ["Si", 0.3329, 0.5001, 0.5535], ["Si", 0.4997, 0.8331, 0.5534], ["Si", 0.4999, 0.3338, 0.5528], ["Si", 0.6668, 0.6671, 0.5531], ["Si", 0.8334, 0.9999, 0.5534], ["Si", 0.6675, 0.1671, 0.5534], ["Si", 0.8336, 0.5004, 0.5532], ["Si", 0.9989, 0.8333, 0.5525], ["Si", 0.0001, 0.3328, 0.5537], ["C", 0.1667, 0.5, 0.5391], ["C", 0.3333, 0.8333, 0.5391], ["C", 0.1667, 1.0, 0.5391], ["C", 0.3333, 0.3333, 0.5391], ["C", 0.5, 0.6667, 0.5391], ["C", 0.5, 0.1667, 0.5391], ["C", 0.6667, 0.5, 0.5391], ["C", 0.8333, 0.8333, 0.5391], ["C", 0.6667, 1.0, 0.5391], ["C", 0.8333, 0.3333, 0.5391], ["C", 0.0, 0.6667, 0.5391], ["C", 0.0, 0.1667, 0.5391], ["Si", 0.1667, 0.5, 0.497], ["Si", 0.3333, 0.8333, 0.497], ["Si", 0.1667, 1.0, 0.497], ["Si", 0.3333, 0.3333, 0.497], ["Si", 0.5, 0.6667, 0.497], ["Si", 0.5, 0.1667, 0.497], ["Si", 0.6667, 0.5, 0.497], ["Si", 0.8333, 0.8333, 0.497], ["Si", 0.6667, 1.0, 0.497], ["Si", 0.8333, 0.3333, 0.497], ["Si", 0.0, 0.6667, 0.497], ["Si", 0.0, 0.1667, 0.497], ["C", 0.1667, 0.6667, 0.483], ["C", 0.3333, 0.0, 0.483], ["C", 0.1667, 0.1667, 0.483], ["C", 0.3333, 0.5, 0.483], ["C", 0.5, 0.8333, 0.483], ["C", 0.5, 0.3333, 0.483], ["C", 0.6667, 0.6667, 0.483], ["C", 0.8333, 0.0, 0.483], ["C", 0.6667, 0.1667, 0.483], ["C", 0.8333, 0.5, 0.483], ["C", 0.0, 0.8333, 0.483], ["C", 0.0, 0.3333, 0.483], ["Si", 0.1667, 0.6667, 0.4411], ["Si", 0.3333, 0.0, 0.4411], ["Si", 0.1667, 0.1667, 0.4411], ["Si", 0.3333, 0.5, 0.4411], ["Si", 0.5, 0.8333, 0.4411], ["Si", 0.5, 0.3333, 0.4411], ["Si", 0.6667, 0.6667, 0.4411], ["Si", 0.8333, 0.0, 0.4411], ["Si", 0.6667, 0.1667, 0.4411], ["Si", 0.8333, 0.5, 0.4411], ["Si", 0.0, 0.8333, 0.4411], ["Si", 0.0, 0.3333, 0.4411], ["C", 1.0, 0.5, 0.4272], ["C", 0.1667, 0.8333, 0.4272], ["C", 0.0, 0.0, 0.4272], ["C", 0.1667, 0.3333, 0.4272], ["C", 0.3333, 0.6667, 0.4272], ["C", 0.3333, 0.1667, 0.4272], ["C", 0.5, 0.5, 0.4272], ["C", 0.6667, 0.8333, 0.4272], ["C", 0.5, 1.0, 0.4272], ["C", 0.6667, 0.3333, 0.4272], ["C", 0.8333, 0.6667, 0.4272], ["C", 0.8333, 0.1667, 0.4272], ["Si", 1.0, 0.5, 0.3851], ["Si", 0.1667, 0.8333, 0.3851], ["Si", 0.0, 0.0, 0.3851], ["Si", 0.1667, 0.3333, 0.3851], ["Si", 0.3333, 0.6667, 0.3851], ["Si", 0.3333, 0.1667, 0.3851], ["Si", 0.5, 0.5, 0.3851], ["Si", 0.6667, 0.8333, 0.3851], ["Si", 0.5, 1.0, 0.3851], ["Si", 0.6667, 0.3333, 0.3851], ["Si", 0.8333, 0.6667, 0.3851], ["Si", 0.8333, 0.1667, 0.3851], ["C", 0.1667, 0.6667, 0.3711], ["C", 0.3333, 0.0, 0.3711], ["C", 0.1667, 0.1667, 0.3711], ["C", 0.3333, 0.5, 0.3711], ["C", 0.5, 0.8333, 0.3711], ["C", 0.5, 0.3333, 0.3711], ["C", 0.6667, 0.6667, 0.3711], ["C", 0.8333, 0.0, 0.3711], ["C", 0.6667, 0.1667, 0.3711], ["C", 0.8333, 0.5, 0.3711], ["C", 0.0, 0.8333, 0.3711], ["C", 0.0, 0.3333, 0.3711], ["H", 0.1667, 0.6667, 0.3473], ["H", 0.3333, 0.0, 0.3473], ["H", 0.1667, 0.1667, 0.3473], ["H", 0.3333, 0.5, 0.3473], ["H", 0.5, 0.8333, 0.3473], ["H", 0.5, 0.3333, 0.3473], ["H", 0.6667, 0.6667, 0.3473], ["H", 0.8333, 0.0, 0.3473], ["H", 0.6667, 0.1667, 0.3473], ["H", 0.8333, 0.5, 0.3473], ["H", 0.0, 0.8333, 0.3473], ["H", 0.0, 0.3333, 0.3473], ["Si", 0.0001, 0.5022, 0.999], ["Si", 0.1659, 0.8342, 0.0007], ["Si", 0.0047, 0.0007, 0.0006], ["Si", 0.1691, 0.3418, 0.9982], ["Si", 0.3361, 0.6702, 0.0012], ["Si", 0.3319, 0.1705, 0.9994], ["Si", 0.4974, 0.5025, 0.9983], ["Si", 0.6691, 0.838, 0.0077], ["Si", 0.4991, 0.007, 0.0004], ["Si", 0.6677, 0.3394, 0.9997], ["Si", 0.8375, 0.6738, 0.9988], ["Si", 0.8313, 0.1685, 0.9981], ["C", 0.1685, 0.6683, 0.0139], ["C", 0.3318, 0.0029, 0.0141], ["C", 0.1667, 0.1721, 0.0135], ["C", 0.3354, 0.5041, 0.0141], ["C", 0.5018, 0.8393, 0.0142], ["C", 0.4997, 0.3379, 0.0132], ["C", 0.6667, 0.668, 0.013], ["C", 0.837, 0.0034, 0.0141], ["C", 0.6666, 0.1711, 0.0138], ["C", 0.8348, 0.5059, 0.0133], ["C", 0.0008, 0.8346, 0.0148], ["C", 0.9993, 0.3352, 0.013], ["Si", 0.1664, 0.6661, 0.0559], ["Si", 0.333, 0.0011, 0.0559], ["Si", 0.1669, 0.168, 0.0556], ["Si", 0.333, 0.4997, 0.0559], ["Si", 0.4999, 0.8344, 0.0569], ["Si", 0.4995, 0.3339, 0.0555], ["Si", 0.6666, 0.6659, 0.0563], ["Si", 0.8347, 0.0014, 0.0566], ["Si", 0.6669, 0.1682, 0.0556], ["Si", 0.834, 0.501, 0.0555], ["Si", 0.0003, 0.8332, 0.0562], ["Si", 0.9999, 0.3338, 0.0552], ["C", 0.1667, 0.5, 0.0698], ["C", 0.3333, 0.8333, 0.0698], ["C", 0.1667, 1.0, 0.0698], ["C", 0.3333, 0.3333, 0.0698], ["C", 0.5, 0.6667, 0.0698], ["C", 0.5, 0.1667, 0.0698], ["C", 0.6667, 0.5, 0.0698], ["C", 0.8333, 0.8333, 0.0698], ["C", 0.6667, 1.0, 0.0698], ["C", 0.8333, 0.3333, 0.0698], ["C", 0.0, 0.6667, 0.0698], ["C", 0.0, 0.1667, 0.0698], ["Si", 0.1667, 0.5, 0.1119], ["Si", 0.3333, 0.8333, 0.1119], ["Si", 0.1667, 1.0, 0.1119], ["Si", 0.3333, 0.3333, 0.1119], ["Si", 0.5, 0.6667, 0.1119], ["Si", 0.5, 0.1667, 0.1119], ["Si", 0.6667, 0.5, 0.1119], ["Si", 0.8333, 0.8333, 0.1119], ["Si", 0.6667, 1.0, 0.1119], ["Si", 0.8333, 0.3333, 0.1119], ["Si", 0.0, 0.6667, 0.1119], ["Si", 0.0, 0.1667, 0.1119], ["C", 0.1667, 0.6667, 0.1259], ["C", 0.3333, 0.0, 0.1259], ["C", 0.1667, 0.1667, 0.1259], ["C", 0.3333, 0.5, 0.1259], ["C", 0.5, 0.8333, 0.1259], ["C", 0.5, 0.3333, 0.1259], ["C", 0.6667, 0.6667, 0.1259], ["C", 0.8333, 0.0, 0.1259], ["C", 0.6667, 0.1667, 0.1259], ["C", 0.8333, 0.5, 0.1259], ["C", 0.0, 0.8333, 0.1259], ["C", 0.0, 0.3333, 0.1259], ["Si", 0.1667, 0.6667, 0.1678], ["Si", 0.3333, 0.0, 0.1678], ["Si", 0.1667, 0.1667, 0.1678], ["Si", 0.3333, 0.5, 0.1678], ["Si", 0.5, 0.8333, 0.1678], ["Si", 0.5, 0.3333, 0.1678], ["Si", 0.6667, 0.6667, 0.1678], ["Si", 0.8333, 0.0, 0.1678], ["Si", 0.6667, 0.1667, 0.1678], ["Si", 0.8333, 0.5, 0.1678], ["Si", 0.0, 0.8333, 0.1678], ["Si", 0.0, 0.3333, 0.1678], ["C", 1.0, 0.5, 0.1817], ["C", 0.1667, 0.8333, 0.1817], ["C", 0.0, 0.0, 0.1817], ["C", 0.1667, 0.3333, 0.1817], ["C", 0.3333, 0.6667, 0.1817], ["C", 0.3333, 0.1667, 0.1817], ["C", 0.5, 0.5, 0.1817], ["C", 0.6667, 0.8333, 0.1817], ["C", 0.5, 1.0, 0.1817], ["C", 0.6667, 0.3333, 0.1817], ["C", 0.8333, 0.6667, 0.1817], ["C", 0.8333, 0.1667, 0.1817], ["Si", 1.0, 0.5, 0.2238], ["Si", 0.1667, 0.8333, 0.2238], ["Si", 0.0, 0.0, 0.2238], ["Si", 0.1667, 0.3333, 0.2238], ["Si", 0.3333, 0.6667, 0.2238], ["Si", 0.3333, 0.1667, 0.2238], ["Si", 0.5, 0.5, 0.2238], ["Si", 0.6667, 0.8333, 0.2238], ["Si", 0.5, 1.0, 0.2238], ["Si", 0.6667, 0.3333, 0.2238], ["Si", 0.8333, 0.6667, 0.2238], ["Si", 0.8333, 0.1667, 0.2238], ["C", 0.1667, 0.6667, 0.2378], ["C", 0.3333, 0.0, 0.2378], ["C", 0.1667, 0.1667, 0.2378], ["C", 0.3333, 0.5, 0.2378], ["C", 0.5, 0.8333, 0.2378], ["C", 0.5, 0.3333, 0.2378], ["C", 0.6667, 0.6667, 0.2378], ["C", 0.8333, 0.0, 0.2378], ["C", 0.6667, 0.1667, 0.2378], ["C", 0.8333, 0.5, 0.2378], ["C", 0.0, 0.8333, 0.2378], ["C", 0.0, 0.3333, 0.2378], ["H", 0.1667, 0.6667, 0.2616], ["H", 0.3333, 0.0, 0.2616], ["H", 0.1667, 0.1667, 0.2616], ["H", 0.3333, 0.5, 0.2616], ["H", 0.5, 0.8333, 0.2616], ["H", 0.5, 0.3333, 0.2616], ["H", 0.6667, 0.6667, 0.2616], ["H", 0.8333, 0.0, 0.2616], ["H", 0.6667, 0.1667, 0.2616], ["H", 0.8333, 0.5, 0.2616], ["H", 0.0, 0.8333, 0.2616], ["H", 0.0, 0.3333, 0.2616], ["Ti", 0.225, 0.3541, 0.7545], ["Y", 0.4999, 0.1732, 0.6772], ["O", 0.8309, 0.3696, 0.9108], ["Y", 0.4307, 0.398, 0.8744], ["O", 0.5749, 0.789, 0.7843], ["Ti", 0.1748, 0.0004, 0.6653], ["O", 0.433, 0.5619, 0.905], ["O", 0.1573, 0.8251, 0.9646], ["N", 0.2154, 0.2192, 0.9001], ["Ti", 0.6582, 0.4992, 0.67], ["O", 0.6674, 0.346, 0.9636], ["O", 0.6661, 0.8706, 0.8543], ["Y", 0.7106, 0.0842, 0.8673], ["O", 0.9207, 0.1534, 0.8903], ["O", 0.1982, 0.5577, 0.7731], ["N", 0.8298, 0.6751, 0.6476], ["O", 0.5118, 0.5124, 0.6453], ["O", 0.9664, 0.7857, 0.7171], ["O", 0.6832, 0.5308, 0.8777], ["O", 0.5377, 0.966, 0.9023], ["O", 0.5617, 0.1158, 0.8395], ["Y", 0.4515, 0.6353, 0.679], ["O", 0.6563, 0.3456, 0.6454], ["O", 0.3577, 0.684, 0.9647], ["Ti", 0.523, 0.2427, 0.8218], ["N", 0.8211, 0.1496, 0.9613], ["O", 0.001, 0.5075, 0.9629], ["O", 0.9982, 0.4967, 0.6456], ["O", 0.9427, 0.6245, 0.7723], ["O", 0.5209, 0.3733, 0.6947], ["Ti", 0.682, 0.0069, 0.6724], ["Y", 0.3373, 0.8423, 0.9315], ["Y", 0.9126, 0.1779, 0.7779], ["N", 0.4694, 0.1697, 0.7842], ["Ti", 0.0397, 0.0806, 0.88], ["O", 0.3267, 0.1717, 0.9634], ["Y", 0.1851, 0.1175, 0.8035], ["O", 0.1701, 0.3296, 0.6469], ["O", 0.5343, 0.8609, 0.7038], ["Ti", 0.7924, 0.6248, 0.7243], ["N", 0.8039, 0.7367, 0.8207], ["Ti", 0.4635, 0.2748, 0.7521], ["N", 0.8977, 0.9567, 0.7794], ["Ti", 0.0199, 0.8349, 0.9348], ["O", 0.3288, 0.6694, 0.6463], ["O", 0.4397, 0.1198, 0.7248], ["Ti", 0.7828, 0.4549, 0.7806], ["O", 0.7351, 0.6748, 0.7607], ["Ti", 0.5031, 0.9825, 0.7303], ["N", 0.0079, 0.0334, 0.8402], ["Ti", 0.3193, 0.1554, 0.9226], ["O", 0.3337, 0.5503, 0.7217], ["Y", 0.4411, 0.7227, 0.867], ["O", 0.9768, 0.6027, 0.8371], ["N", 0.6839, 0.672, 0.699], ["O", 0.3621, 0.2374, 0.8368], ["O", 0.8386, 0.6893, 0.9626], ["Ti", 0.8163, 0.8246, 0.6685], ["Y", 0.6613, 0.1712, 0.9352], ["Y", 0.7085, 0.5076, 0.9264], ["Y", 0.191, 0.9591, 0.7348], ["O", 0.8204, 0.9867, 0.6961], ["O", 0.2417, 0.9052, 0.6912], ["Ti", 0.8223, 0.9307, 0.8247], ["Y", 0.5263, 0.9546, 0.7998], ["O", 0.3302, 0.1489, 0.6442], ["O", 0.3515, 0.7926, 0.8294], ["O", 0.4371, 0.5537, 0.842], ["O", 0.9634, 0.936, 0.9088], ["O", 0.6611, 0.0391, 0.7546], ["Y", 0.0043, 0.161, 0.9376], ["O", 0.7726, 0.0802, 0.817], ["N", 0.3443, 0.8504, 0.7519], ["O", 0.6818, 0.1542, 0.6978], ["O", 0.1516, 0.834, 0.6414], ["N", 0.9599, 0.6645, 0.9151], ["O", 0.4357, 0.4294, 0.7649], ["O", 0.009, 0.9905, 0.9647], ["Y", 0.5508, 0.5905, 0.8001], ["O", 0.4874, 0.0013, 0.9644], ["Y", 0.0342, 0.1878, 0.6811], ["O", 0.8548, 0.3417, 0.7719], ["Ti", 0.804, 0.5867, 0.8444], ["O", 0.0299, 0.2744, 0.7301], ["N", 0.9997, 0.9874, 0.6486], ["Y", 0.1521, 0.6974, 0.8039], ["O", 0.1614, 0.0957, 0.6975], ["O", 0.2261, 0.9578, 0.9159], ["N", 0.1848, 0.3634, 0.9601], ["O", 0.2518, 0.1804, 0.752], ["Ti", 0.009, 0.526, 0.9222], ["Ti", 0.9116, 0.791, 0.7848], ["O", 0.817, 0.5047, 0.6954], ["Y", 0.7008, 0.8508, 0.7423], ["N", 0.6752, 0.4401, 0.8163], ["Ti", 0.3334, 0.5246, 0.9407], ["O", 0.1226, 0.8897, 0.7876], ["O", 0.079, 0.57, 0.7167], ["N", 0.6666, 0.8385, 0.6484], ["O", 0.6825, 0.4115, 0.7452], ["N", 0.143, 0.2928, 0.7889], ["O", 0.8344, 0.1521, 0.6474], ["Ti", 0.2478, 0.6443, 0.7384], ["O", 0.4959, 0.5164, 0.9618], ["Y", 0.0444, 0.6654, 0.6761], ["Y", 0.8648, 0.355, 0.7219], ["O", 0.2136, 0.6085, 0.9138], ["O", 0.5049, 0.2754, 0.9102], ["O", 0.5274, 0.0132, 0.6466]]}, "structure_after_r2scan": {"lattice_angstrom": [[9.228, 5.328, 0.0], [-9.228, 5.328, 0.0], [0.0, 0.0, 45.006]], "sites_fractional": [["Si", 0.9982, 0.4939, 0.6083], ["Si", 0.1675, 0.8317, 0.6067], ["Si", 1.0, 0.9974, 0.6093], ["Si", 0.1691, 0.3339, 0.6105], ["Si", 0.3293, 0.6664, 0.6093], ["Si", 0.3331, 0.1621, 0.6077], ["Si", 0.5013, 0.501, 0.6077], ["Si", 0.6646, 0.8315, 0.6088], ["Si", 0.504, 0.0011, 0.6097], ["Si", 0.6683, 0.3356, 0.6079], ["Si", 0.8361, 0.6684, 0.6089], ["Si", 0.8359, 0.166, 0.6096], ["C", 0.1643, 0.6635, 0.5943], ["C", 0.3373, 0.9987, 0.5944], ["C", 0.1672, 0.1656, 0.5956], ["C", 0.334, 0.5007, 0.5955], ["C", 0.499, 0.8332, 0.5955], ["C", 0.499, 0.3319, 0.5949], ["C", 0.668, 0.6671, 0.5946], ["C", 0.8332, 0.9986, 0.5954], ["C", 0.6696, 0.1683, 0.5957], ["C", 0.8336, 0.5003, 0.5946], ["C", 0.0008, 0.8336, 0.5942], ["C", 0.0012, 0.3295, 0.595], ["Si", 0.1662, 0.6658, 0.5528], ["Si", 0.3345, 0.9996, 0.5527], ["Si", 0.1663, 0.1664, 0.5533], ["Si", 0.3331, 0.5, 0.5533], ["Si", 0.4996, 0.8333, 0.5533], ["Si", 0.4995, 0.3329, 0.5528], ["Si", 0.6671, 0.6672, 0.5529], ["Si", 0.8336, 0.9998, 0.5533], ["Si", 0.6675, 0.167, 0.5532], ["Si", 0.8334, 0.5003, 0.5529], ["Si", 0.9995, 0.8332, 0.5527], ["Si", 0.0002, 0.3322, 0.5532], ["C", 0.1667, 0.5, 0.5391], ["C", 0.3333, 0.8333, 0.5391], ["C", 0.1667, 1.0, 0.5391], ["C", 0.3333, 0.3333, 0.5391], ["C", 0.5, 0.6667, 0.5391], ["C", 0.5, 0.1667, 0.5391], ["C", 0.6667, 0.5, 0.5391], ["C", 0.8333, 0.8333, 0.5391], ["C", 0.6667, 1.0, 0.5391], ["C", 0.8333, 0.3333, 0.5391], ["C", 0.0, 0.6667, 0.5391], ["C", 0.0, 0.1667, 0.5391], ["Si", 0.1667, 0.5, 0.497], ["Si", 0.3333, 0.8333, 0.497], ["Si", 0.1667, 1.0, 0.497], ["Si", 0.3333, 0.3333, 0.497], ["Si", 0.5, 0.6667, 0.497], ["Si", 0.5, 0.1667, 0.497], ["Si", 0.6667, 0.5, 0.497], ["Si", 0.8333, 0.8333, 0.497], ["Si", 0.6667, 1.0, 0.497], ["Si", 0.8333, 0.3333, 0.497], ["Si", 0.0, 0.6667, 0.497], ["Si", 0.0, 0.1667, 0.497], ["C", 0.1667, 0.6667, 0.483], ["C", 0.3333, 0.0, 0.483], ["C", 0.1667, 0.1667, 0.483], ["C", 0.3333, 0.5, 0.483], ["C", 0.5, 0.8333, 0.483], ["C", 0.5, 0.3333, 0.483], ["C", 0.6667, 0.6667, 0.483], ["C", 0.8333, 0.0, 0.483], ["C", 0.6667, 0.1667, 0.483], ["C", 0.8333, 0.5, 0.483], ["C", 0.0, 0.8333, 0.483], ["C", 0.0, 0.3333, 0.483], ["Si", 0.1667, 0.6667, 0.4411], ["Si", 0.3333, 0.0, 0.4411], ["Si", 0.1667, 0.1667, 0.4411], ["Si", 0.3333, 0.5, 0.4411], ["Si", 0.5, 0.8333, 0.4411], ["Si", 0.5, 0.3333, 0.4411], ["Si", 0.6667, 0.6667, 0.4411], ["Si", 0.8333, 0.0, 0.4411], ["Si", 0.6667, 0.1667, 0.4411], ["Si", 0.8333, 0.5, 0.4411], ["Si", 0.0, 0.8333, 0.4411], ["Si", 0.0, 0.3333, 0.4411], ["C", 1.0, 0.5, 0.4272], ["C", 0.1667, 0.8333, 0.4272], ["C", 0.0, 0.0, 0.4272], ["C", 0.1667, 0.3333, 0.4272], ["C", 0.3333, 0.6667, 0.4272], ["C", 0.3333, 0.1667, 0.4272], ["C", 0.5, 0.5, 0.4272], ["C", 0.6667, 0.8333, 0.4272], ["C", 0.5, 1.0, 0.4272], ["C", 0.6667, 0.3333, 0.4272], ["C", 0.8333, 0.6667, 0.4272], ["C", 0.8333, 0.1667, 0.4272], ["Si", 1.0, 0.5, 0.3851], ["Si", 0.1667, 0.8333, 0.3851], ["Si", 0.0, 0.0, 0.3851], ["Si", 0.1667, 0.3333, 0.3851], ["Si", 0.3333, 0.6667, 0.3851], ["Si", 0.3333, 0.1667, 0.3851], ["Si", 0.5, 0.5, 0.3851], ["Si", 0.6667, 0.8333, 0.3851], ["Si", 0.5, 1.0, 0.3851], ["Si", 0.6667, 0.3333, 0.3851], ["Si", 0.8333, 0.6667, 0.3851], ["Si", 0.8333, 0.1667, 0.3851], ["C", 0.1667, 0.6667, 0.3711], ["C", 0.3333, 0.0, 0.3711], ["C", 0.1667, 0.1667, 0.3711], ["C", 0.3333, 0.5, 0.3711], ["C", 0.5, 0.8333, 0.3711], ["C", 0.5, 0.3333, 0.3711], ["C", 0.6667, 0.6667, 0.3711], ["C", 0.8333, 0.0, 0.3711], ["C", 0.6667, 0.1667, 0.3711], ["C", 0.8333, 0.5, 0.3711], ["C", 0.0, 0.8333, 0.3711], ["C", 0.0, 0.3333, 0.3711], ["H", 0.1667, 0.6667, 0.3473], ["H", 0.3333, 0.0, 0.3473], ["H", 0.1667, 0.1667, 0.3473], ["H", 0.3333, 0.5, 0.3473], ["H", 0.5, 0.8333, 0.3473], ["H", 0.5, 0.3333, 0.3473], ["H", 0.6667, 0.6667, 0.3473], ["H", 0.8333, 0.0, 0.3473], ["H", 0.6667, 0.1667, 0.3473], ["H", 0.8333, 0.5, 0.3473], ["H", 0.0, 0.8333, 0.3473], ["H", 0.0, 0.3333, 0.3473], ["Si", 0.9999, 0.4999, 0.9986], ["Si", 0.1649, 0.8314, 0.0009], ["Si", 0.0036, 0.998, 0.0009], ["Si", 0.1669, 0.3367, 0.9983], ["Si", 0.3347, 0.6667, 0.0008], ["Si", 0.3305, 0.1668, 0.9999], ["Si", 0.4978, 0.4994, 0.9993], ["Si", 0.6683, 0.8361, 0.0074], ["Si", 0.4972, 0.0035, 0.0003], ["Si", 0.6658, 0.3349, 0.9995], ["Si", 0.8357, 0.6703, 0.9992], ["Si", 0.8292, 0.1651, 0.9982], ["C", 0.1678, 0.6657, 0.0139], ["C", 0.3308, 0.0001, 0.0143], ["C", 0.166, 0.1692, 0.0139], ["C", 0.3341, 0.5011, 0.0141], ["C", 0.5004, 0.8361, 0.0141], ["C", 0.499, 0.3346, 0.0135], ["C", 0.666, 0.6664, 0.0134], ["C", 0.836, 0.0011, 0.0143], ["C", 0.6649, 0.1678, 0.0139], ["C", 0.8337, 0.5023, 0.013], ["C", 0.9997, 0.8318, 0.0149], ["C", 0.9983, 0.333, 0.0129], ["Si", 0.1663, 0.6656, 0.0557], ["Si", 0.3328, 0.0006, 0.0559], ["Si", 0.1667, 0.1674, 0.0556], ["Si", 0.3326, 0.4991, 0.0558], ["Si", 0.4997, 0.8339, 0.0568], ["Si", 0.4993, 0.3332, 0.0555], ["Si", 0.6666, 0.6659, 0.0564], ["Si", 0.8344, 0.0008, 0.0566], ["Si", 0.6665, 0.1676, 0.0556], ["Si", 0.834, 0.5004, 0.0552], ["Si", 0.0002, 0.8327, 0.0562], ["Si", 0.9996, 0.3334, 0.055], ["C", 0.1667, 0.5, 0.0698], ["C", 0.3333, 0.8333, 0.0698], ["C", 0.1667, 1.0, 0.0698], ["C", 0.3333, 0.3333, 0.0698], ["C", 0.5, 0.6667, 0.0698], ["C", 0.5, 0.1667, 0.0698], ["C", 0.6667, 0.5, 0.0698], ["C", 0.8333, 0.8333, 0.0698], ["C", 0.6667, 1.0, 0.0698], ["C", 0.8333, 0.3333, 0.0698], ["C", 0.0, 0.6667, 0.0698], ["C", 0.0, 0.1667, 0.0698], ["Si", 0.1667, 0.5, 0.1119], ["Si", 0.3333, 0.8333, 0.1119], ["Si", 0.1667, 1.0, 0.1119], ["Si", 0.3333, 0.3333, 0.1119], ["Si", 0.5, 0.6667, 0.1119], ["Si", 0.5, 0.1667, 0.1119], ["Si", 0.6667, 0.5, 0.1119], ["Si", 0.8333, 0.8333, 0.1119], ["Si", 0.6667, 1.0, 0.1119], ["Si", 0.8333, 0.3333, 0.1119], ["Si", 0.0, 0.6667, 0.1119], ["Si", 0.0, 0.1667, 0.1119], ["C", 0.1667, 0.6667, 0.1259], ["C", 0.3333, 0.0, 0.1259], ["C", 0.1667, 0.1667, 0.1259], ["C", 0.3333, 0.5, 0.1259], ["C", 0.5, 0.8333, 0.1259], ["C", 0.5, 0.3333, 0.1259], ["C", 0.6667, 0.6667, 0.1259], ["C", 0.8333, 0.0, 0.1259], ["C", 0.6667, 0.1667, 0.1259], ["C", 0.8333, 0.5, 0.1259], ["C", 0.0, 0.8333, 0.1259], ["C", 0.0, 0.3333, 0.1259], ["Si", 0.1667, 0.6667, 0.1678], ["Si", 0.3333, 0.0, 0.1678], ["Si", 0.1667, 0.1667, 0.1678], ["Si", 0.3333, 0.5, 0.1678], ["Si", 0.5, 0.8333, 0.1678], ["Si", 0.5, 0.3333, 0.1678], ["Si", 0.6667, 0.6667, 0.1678], ["Si", 0.8333, 0.0, 0.1678], ["Si", 0.6667, 0.1667, 0.1678], ["Si", 0.8333, 0.5, 0.1678], ["Si", 0.0, 0.8333, 0.1678], ["Si", 0.0, 0.3333, 0.1678], ["C", 1.0, 0.5, 0.1817], ["C", 0.1667, 0.8333, 0.1817], ["C", 0.0, 0.0, 0.1817], ["C", 0.1667, 0.3333, 0.1817], ["C", 0.3333, 0.6667, 0.1817], ["C", 0.3333, 0.1667, 0.1817], ["C", 0.5, 0.5, 0.1817], ["C", 0.6667, 0.8333, 0.1817], ["C", 0.5, 1.0, 0.1817], ["C", 0.6667, 0.3333, 0.1817], ["C", 0.8333, 0.6667, 0.1817], ["C", 0.8333, 0.1667, 0.1817], ["Si", 1.0, 0.5, 0.2238], ["Si", 0.1667, 0.8333, 0.2238], ["Si", 0.0, 0.0, 0.2238], ["Si", 0.1667, 0.3333, 0.2238], ["Si", 0.3333, 0.6667, 0.2238], ["Si", 0.3333, 0.1667, 0.2238], ["Si", 0.5, 0.5, 0.2238], ["Si", 0.6667, 0.8333, 0.2238], ["Si", 0.5, 1.0, 0.2238], ["Si", 0.6667, 0.3333, 0.2238], ["Si", 0.8333, 0.6667, 0.2238], ["Si", 0.8333, 0.1667, 0.2238], ["C", 0.1667, 0.6667, 0.2378], ["C", 0.3333, 0.0, 0.2378], ["C", 0.1667, 0.1667, 0.2378], ["C", 0.3333, 0.5, 0.2378], ["C", 0.5, 0.8333, 0.2378], ["C", 0.5, 0.3333, 0.2378], ["C", 0.6667, 0.6667, 0.2378], ["C", 0.8333, 0.0, 0.2378], ["C", 0.6667, 0.1667, 0.2378], ["C", 0.8333, 0.5, 0.2378], ["C", 0.0, 0.8333, 0.2378], ["C", 0.0, 0.3333, 0.2378], ["H", 0.1667, 0.6667, 0.2616], ["H", 0.3333, 0.0, 0.2616], ["H", 0.1667, 0.1667, 0.2616], ["H", 0.3333, 0.5, 0.2616], ["H", 0.5, 0.8333, 0.2616], ["H", 0.5, 0.3333, 0.2616], ["H", 0.6667, 0.6667, 0.2616], ["H", 0.8333, 0.0, 0.2616], ["H", 0.6667, 0.1667, 0.2616], ["H", 0.8333, 0.5, 0.2616], ["H", 0.0, 0.8333, 0.2616], ["H", 0.0, 0.3333, 0.2616], ["Ti", 0.179, 0.3056, 0.7613], ["Y", 0.5016, 0.1832, 0.6778], ["O", 0.8265, 0.3659, 0.912], ["Y", 0.4109, 0.3557, 0.8744], ["O", 0.5246, 0.7241, 0.7865], ["Ti", 0.1616, 0.9957, 0.6666], ["O", 0.4097, 0.519, 0.9053], ["O", 0.1548, 0.8196, 0.9649], ["N", 0.1963, 0.1892, 0.8998], ["Ti", 0.6701, 0.5043, 0.6676], ["O", 0.6624, 0.336, 0.9634], ["O", 0.6163, 0.8106, 0.8541], ["Y", 0.6833, 0.0299, 0.8666], ["O", 0.8953, 0.1227, 0.8909], ["O", 0.1795, 0.5036, 0.7712], ["N", 0.8348, 0.6753, 0.6476], ["O", 0.5161, 0.5086, 0.6445], ["O", 0.9231, 0.7311, 0.7384], ["O", 0.6629, 0.5036, 0.879], ["O", 0.5317, 0.9533, 0.9042], ["O", 0.5189, 0.0503, 0.8403], ["Y", 0.4521, 0.6346, 0.6751], ["O", 0.6594, 0.3465, 0.6449], ["O", 0.353, 0.6737, 0.9641], ["Ti", 0.4802, 0.1783, 0.8231], ["N", 0.8171, 0.1437, 0.9615], ["O", 0.0054, 0.505, 0.9624], ["O", 0.99, 0.4808, 0.6437], ["O", 0.8894, 0.541, 0.7803], ["O", 0.5389, 0.3876, 0.6954], ["Ti", 0.6803, 0.0103, 0.6723], ["Y", 0.3319, 0.831, 0.9316], ["Y", 0.8603, 0.1034, 0.776], ["N", 0.4621, 0.1287, 0.7827], ["Ti", 0.013, 0.0463, 0.8815], ["O", 0.3231, 0.1639, 0.964], ["Y", 0.1277, 0.0479, 0.8072], ["O", 0.1719, 0.3335, 0.6465], ["O", 0.5221, 0.8609, 0.6998], ["Ti", 0.748, 0.5776, 0.7265], ["N", 0.7618, 0.672, 0.8202], ["Ti", 0.4205, 0.2229, 0.7533], ["N", 0.8706, 0.9005, 0.7838], ["Ti", 0.0111, 0.8215, 0.9362], ["O", 0.3222, 0.6678, 0.6454], ["O", 0.4047, 0.0814, 0.7222], ["Ti", 0.7241, 0.3723, 0.7826], ["O", 0.675, 0.6101, 0.7621], ["Ti", 0.4919, 0.9647, 0.7296], ["N", 0.9604, 0.9675, 0.844], ["Ti", 0.3039, 0.1333, 0.9237], ["O", 0.3899, 0.5914, 0.723], ["Y", 0.3885, 0.6637, 0.8677], ["O", 0.9476, 0.5476, 0.8435], ["N", 0.6917, 0.6745, 0.6986], ["O", 0.3202, 0.178, 0.8369], ["O", 0.8342, 0.6825, 0.9629], ["Ti", 0.8108, 0.8264, 0.6687], ["Y", 0.6563, 0.1598, 0.9342], ["Y", 0.7056, 0.4969, 0.9271], ["Y", 0.1619, 0.9027, 0.7411], ["O", 0.8181, 0.9847, 0.6939], ["O", 0.127, 0.8585, 0.6953], ["Ti", 0.7819, 0.8633, 0.8257], ["Y", 0.4887, 0.8963, 0.8011], ["O", 0.3314, 0.1409, 0.6444], ["O", 0.3077, 0.7343, 0.829], ["O", 0.3882, 0.4956, 0.8429], ["O", 0.9392, 0.9114, 0.9112], ["O", 0.6319, 0.978, 0.755], ["Y", 0.9942, 0.1506, 0.9376], ["O", 0.732, 0.0162, 0.8163], ["N", 0.3282, 0.8155, 0.7491], ["O", 0.6773, 0.1499, 0.7], ["O", 0.1673, 0.8374, 0.6427], ["N", 0.956, 0.655, 0.9155], ["O", 0.3905, 0.374, 0.7673], ["O", 0.0078, 0.9881, 0.965], ["Y", 0.5129, 0.5325, 0.8029], ["O", 0.4839, 0.9954, 0.9643], ["Y", 0.0356, 0.1896, 0.6805], ["O", 0.8092, 0.2729, 0.7713], ["Ti", 0.7729, 0.5344, 0.8455], ["O", 0.0144, 0.2466, 0.7323], ["N", 0.9976, 0.9891, 0.6486], ["Y", 0.1009, 0.6232, 0.8076], ["O", 0.1879, 0.1286, 0.6944], ["O", 0.2139, 0.9391, 0.9158], ["N", 0.1813, 0.3514, 0.9599], ["O", 0.2114, 0.1176, 0.7571], ["Ti", 0.0072, 0.5185, 0.9214], ["Ti", 0.8736, 0.731, 0.7821], ["O", 0.8217, 0.499, 0.6972], ["Y", 0.6123, 0.7634, 0.7421], ["N", 0.6355, 0.3718, 0.821], ["Ti", 0.3367, 0.5089, 0.9423], ["O", 0.0856, 0.8214, 0.7906], ["O", 0.0903, 0.5446, 0.7129], ["N", 0.662, 0.8325, 0.6479], ["O", 0.6465, 0.3648, 0.7453], ["N", 0.0879, 0.2285, 0.7935], ["O", 0.8318, 0.1518, 0.6468], ["Ti", 0.2453, 0.6149, 0.7385], ["O", 0.4984, 0.5103, 0.9626], ["Y", 0.039, 0.6458, 0.6739], ["Y", 0.8657, 0.3448, 0.7246], ["O", 0.212, 0.6066, 0.9098], ["O", 0.4885, 0.2453, 0.91], ["O", 0.5269, 0.0172, 0.6467]]}, "definitions": "The barrier for holes is the channel's valence edge less the insulator's, and that for electrons is the insulator's conduction edge less the channel's. By our own rule, the glass's valence edge passes over one filled level for every 20 anions, which in oxides usually puts it 0.2 to 0.7 eV under the highest, and with nitrogen can put it further. Its conduction edge passes over up to as many empty levels that are spread over fewer than ten atoms.", "run_times": ["r²SCAN and HSE06 on the channel's crystal (8 atoms): 8 s on 16 vCPUs (Intel Xeon).", "melt, quench and vibrations of the glass with PET-MAD, 6 runs (104 atoms): 1,486 to 3,245 s each on 4 vCPUs (AMD EPYC).", "r²SCAN relaxation of the glass in the DFT code, 6 runs (104 atoms): 222 to 560 s each on 16 vCPUs (AMD EPYC).", "levels of the glass in the DFT code, once with HSE06 and twice with dielectric-dependent PBE0, 6 runs (104 atoms): 264 to 636 s each on 16 vCPUs (AMD EPYC, Intel Xeon).", "melt and quench of the insulator on the channel with PET-MAD, 10 runs (277 atoms): 1,412 to 1,787 s each on 16 vCPUs (AMD EPYC).", "r²SCAN relaxation of the stack in the DFT code, 10 runs (373 atoms): 237 to 452 s each on 16 vCPUs (AMD EPYC, Intel Xeon)."]}